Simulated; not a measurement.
{"formula": "SrMg2O3", "space_group": "Immm", "property": "orbital make-up of the electronic states", "method": {"name": "r²SCAN, with Löwdin's projections of the states", "program": "our DFT code", "known_error": "In our tests on 61 crystals, our DFT code and VASP agreed within 0.05 eV on a centre and 1 point on a share nine times in ten, but another choice of orbitals often changes a share by 10 to 60% of itself, and typically moves a centre by 0.1 eV, or by 0.3 for an early metal's d and 0.7 for a metal's p."}, "notes": ["Our DFT code projects the states on free atoms' orbitals, made orthogonal by Löwdin's method, and our own script averages over energy, so counts and shares are approximate.", "A shell's centre is the mean energy of the middle 80% of its filled states, over all its element's atoms, and its marks are the means around their 10% and 90% points. Its count includes its share of the bonds, so a formally empty shell has one too.", "What a shell has below the lowest energy that is counted, as in the 2s bands of N, O and F, is left out, so its count can be short.", "Energies are from the valence-band top, and states are counted down to −12 eV. A shell may have gaps between its marks, so its centre is a mean and needn't be a level. Weight in a distant band can pull a mark far out, and the centre too.", "The shares of the highest filled and the lowest empty state are means over any states that are degenerate with them. Those within 0.3 eV can differ, since a flatter band nearby can outweigh that state.", "The empty d shell of Sr is projected on for the shares, and not for the counts.", "The d shell of Sr is wide enough to take in part of the neighbours' states, so its weight in the filled states can be too high.", "The remaining notes are on the crystal's structure and ground state.", "The gap in r²SCAN is typically 20 to 30% too narrow, by our tests."], "caution": "Some of these results are doubtful; see the notes after them.", "values": {"filled_shells": {"O 2p": {"electrons_per_atom": 5.5, "centre_eV": -1.71, "lower_mark_eV": -3.4, "upper_mark_eV": -0.5}}, "shares_within_0.3_eV_of_the_valence_band_top_percent": {"O 2p": 96, "Sr 4d": 1, "the rest": 2}, "shares_within_0.3_eV_of_the_conduction_band_bottom_percent": {"Sr 4d": 24, "O 2p": 6, "the rest": 70}, "shares_of_the_highest_filled_state_percent": {"O 2p": 98, "the rest": 2}, "shares_of_the_lowest_empty_state_percent": {"Sr 4d": 19, "O 2p": 3, "the rest": 78}}, "structure": {"cell": {"a": 3.354, "b": 4.139, "c": 10.55}, "sites": [["Sr", "2a", 0, 0, 0], ["Mg", "4i", 0, 0, 0.3104], ["O", "2c", 0.5, 0.5, 0], ["O", "4j", 0.5, 0, 0.2014]], "relaxed_in": "r²SCAN", "starting_structure": "a calculated one from the Open Quantum Materials Database"}, "ground_state": {"method": "r²SCAN", "program": "our DFT code", "energy_above_hull_meV_per_atom": 70, "magnetic_order": "none"}, "notes_on_the_results": {"notes": ["The rest of the states lies in shells that aren't named, such as most elements' outer s, or in no orbital, as between the atoms. At the conduction-band bottom it is so large that the named shells are a poor description. Most metals' empty p shells aren't projected on, so their neighbours' counts and shares take in part of that weight.", "The remaining notes are on the crystal's structure and ground state.", "The crystal's relaxation began in space group Pmmn with 12 atoms in the primitive cell, and ended within 0.03 Å of the higher symmetry of space group Immm."]}, "run_times": {"this_property": ["Our DFT code, r²SCAN single point with density of states, 2 runs (6 atoms, 8×8×8 k-mesh, 17×17×17 k-mesh for the density of states): 8 to 11 s each on 16 vCPUs (AMD EPYC).", "Of these, the runs added for the analysis of the shells (methods run: r²SCAN) used 2.1 vCPU-minutes.", "Of these, the runs added for the analysis of the band edges (methods run: r²SCAN) used 2.9 vCPU-minutes.", "A calculation may also rest on runs that weren't added for it."]}}